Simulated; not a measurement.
{"formula": "MgC2O4", "space_group": "P2_1/c", "property": "band gap", "method": {"name": "HSE06, without phonons or spin–orbit coupling, but for the values that name the coupling", "program": "dft", "known_error": "In our tests on crystals other than halides to which it gave 4 to 6 eV, HSE06 missed 14 measured band gaps by 0.4 eV on average, nearly always too narrow, and 28 edges of absorption by as much, either way."}, "notes": ["Coordinates of k are in the reciprocal axes of the conventional cell."], "structure": {"cell": {"a": 5.379, "b": 5.023, "c": 6.034, "beta": 119.96}, "sites": [["Mg", "2a", 0, 0, 0], ["C", "4e", 0.4555, 0.1217, 0.9104], ["O", "4e", 0.2009, 0.2058, 0.8196], ["O", "4e", 0.3573, 0.7178, 0.6304]], "relaxed_in": "r²SCAN", "starting_structure": "a calculated one from the Alexandria database"}, "values": {"band_gap_eV": 5.3, "gap_type": "direct", "valence_top_at": "zone-boundary point k = (0.5, 0, 0)", "conduction_bottom_at": "zone-boundary point k = (0.5, 0, 0)", "least_direct_gap_eV": 5.3, "band_gap_with_spin_orbit_eV": 5.3}, "ground_state": {"method": "r²SCAN", "program": "dft", "energy_above_hull_meV_per_atom": 95, "band_gap_eV": 4.01, "magnetic_order": "none"}, "notes_on_the_results": {"notes": ["Spin–orbit coupling doesn't change the gap in r²SCAN on this structure, and so is taken not to change HSE06's."]}, "run_times": {"this_property": ["HSE06 single point with band energies (14 atoms, 36 k-points, bands at 5 k-points): 8 s on 16 vCPUs (AMD EPYC).", "r²SCAN+SOC single point with band energies (14 atoms, 72 k-points, with a search for the band edges over many further k-points): 8 s on 16 vCPUs (AMD EPYC).", "Together these used 4.3 vCPU-minutes.", "Of these, the runs added for a study of the band edges with spin–orbit coupling (methods run: r²SCAN+SOC) used 2.1 vCPU-minutes.", "A calculation may also rest on runs that weren't added for it."]}}